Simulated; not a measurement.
{"formula": "CsTmMgS3", "space_group": "Cmcm", "property": "relaxed structure and formation energy", "method": {"name": "r²SCAN+rVV10", "program": "our DFT code"}, "notes": ["A learned potential took the relaxation's first steps, and DFT finished it. No distortion of lower symmetry was looked for, except any that an order of spins or orbitals brings, so the crystal may be unstable against one.", "The hull is built from a list of measured and predicted phases of these elements, in the same method. Most of those were relaxed by a learned potential and then loosely by DFT, which in a few left the potential's cell as it was.", "A label such as S1 counts that element's sites, in the structure's order.", "The formation energy is relative to bcc Cs, hcp Tm (taken without spin, though weak 5d moments would lower that metal by about 25 meV per atom in r²SCAN with 4f frozen), hcp Mg and orthorhombic S₈.", "Our list of phases has no other structure of this formula, so none was compared.", "Tm is calculated as trivalent, with its 4f electrons held in the core, so their moment and levels are left out. Its PAW file is pslibrary's, regenerated with an added f projector that was set by agreement with VASP.", "Holding 4f in the core leaves false steps in formation energy from one lanthanide to the next. The energy above the hull mostly cancels these steps. A frozen 4f shell overstates the lanthanides' contraction. In our r²SCAN tests against measured cells, insulators' volumes were typically 2% too large with Pr or Nd and 1 to 2% too small with Dy to Tm, against 0.5% too large with Y, La or Lu. Tm's empty 4f level may really lie below the conduction band, and narrow the gap.", "The gap in r²SCAN+rVV10 is usually too narrow, unless a real 4f level lies inside it."], "values": {"formation_energy_eV_per_atom": -1.981, "energy_above_hull_meV_per_atom": 37, "band_gap_eV": 3.34, "gap_is_direct": false, "least_direct_gap_eV": 3.39, "density_g_per_cm3": 4.29, "volume_Å3_per_atom": 27.24, "magnetic_order_without_4f_moments": "none", "dimensions_of_bonding": 3, "is_polar": false, "nearest_neighbours_Å": {"Mg–S": 2.39, "Tm–S": 2.72, "Cs–S": 3.52}, "neighbours": {"Cs": "8 S (2 at 3.52, 2 at 3.69 and 4 at 3.71 Å)", "Tm": "6 S (4 at 2.72 and 2 at 2.75 Å) [TmS₆ octahedron, angles 84 to 96°]", "Mg": "4 S (2 at 2.39 and 2 at 2.44 Å) [MgS₄ tetrahedron, angles 105 to 125°]", "S1": "2 Mg at 2.44 Å (111° apart), 2 Tm at 2.75 Å and 2 Cs at 3.52 Å", "S2": "1 Mg at 2.39 Å, 2 Tm at 2.72 Å and 3 Cs (1 at 3.69 and 2 at 3.71 Å)"}, "shortest_distances_of_other_pairs_Å": {"Tm–Mg": 3.39, "Cs–Mg": 3.94}, "lowest_mixture_of_other_formulas": [{"formula": "CsTmS2", "space_group": "P6_3/mmc", "share_of_atoms": 0.667, "formation_energy_eV_per_atom": -2.178, "structure_is_from": "the Materials Project"}, {"formula": "MgS", "space_group": "Fm-3m", "share_of_atoms": 0.333, "formation_energy_eV_per_atom": -1.699, "structure_is_from": "the Materials Project"}], "energy_above_that_mixture_meV_per_atom": 37}, "structure": {"cell": {"a": 4.036, "b": 15.29, "c": 10.596}, "sites": [["Cs", "4c", 0, 0.2637, 0.25], ["Tm", "4a", 0, 0, 0], ["Mg", "4c", 0, 0.5424, 0.25], ["S", "4c", 0, 0.9522, 0.25], ["S", "8f", 0, 0.3856, 0.5502]], "relaxed_in": "r²SCAN+rVV10", "before_relaxation": {"source": "a calculated one from the Open Quantum Materials Database", "space_group": "Cmcm", "cell": {"a": 4.084, "b": 15.589, "c": 10.667}, "sites": [["Cs", "4c", 0, 0.2601, 0.25], ["Tm", "4a", 0, 0, 0], ["Mg", "4c", 0, 0.5362, 0.25], ["S", "4c", 0, 0.9482, 0.25], ["S", "8f", 0, 0.3888, 0.5532]]}}, "notes_on_the_results": {"notes": ["Through its 6 S, Tm shares edges with 2 Tm and 4 Mg, and corners with 2 Tm (Tm–S–Tm 149°). Through its 4 S, Mg shares edges with 4 Tm, and corners with 2 Mg (Mg–S–Mg 111°). That count leaves out Cs.", "No moments survive from a start with parallel spins.", "The band gap is indirect, from Γ to the zone-boundary point k = (0, 1, 0). The least direct gap lies at the zone-boundary point k = (0, 1, 0). Here k is in the reciprocal axes of the conventional cell."], "on_the_method": {"known_error": "On compounds with a large volume per atom in our tests, it missed measured formation enthalpies by 0.06 eV per atom and volumes by 1.7% on average. Its competing phases and elements may have used any of our builds. Put on one zero, their energies agreed within 0.13 meV per atom in nine of ten, but about one magnetic run in fifty ended in another state."}}, "run_times": {"relaxation_and_ground_state": ["The learned potential PET-OMat, first guess at the structure, which DFT may not use (12 atoms): 6 s on 4 vCPUs (Intel Xeon).", "Our DFT code, r²SCAN+rVV10 single point, 2 runs (12 atoms): 8 s (120 k-points) and 9 s (48 k-points, spin-polarised) on 4 vCPUs (AMD EPYC).", "Our DFT code, r²SCAN+rVV10 relaxation (12 atoms, 48 k-points, 6 steps): 11 s on 16 vCPUs (Intel Xeon).", "Our DFT code, r²SCAN+rVV10 single point with band energies (12 atoms, 48 k-points, bands at 52 k-points): 8 s on 16 vCPUs (Intel Xeon).", "Our DFT code, r²SCAN+rVV10 single point with band energies (12 atoms, 48 k-points, bands at 8 k-points): 6 s on 4 vCPUs (AMD EPYC).", "Together these used 7.0 vCPU-minutes."]}}